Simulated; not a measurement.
{"formula": "CaPdCuZn", "space_group": "R3m", "property": "orbital make-up of the electronic states", "method": {"name": "r²SCAN, with Löwdin's projections of the states", "program": "our DFT code", "known_error": "In our tests on 61 crystals, our DFT code and VASP agreed within 0.05 eV on a centre and 1 point on a share nine times in ten, but another choice of orbitals often changes a share by 10 to 60% of itself, and typically moves a centre by 0.1 eV, or by 0.3 for an early metal's d and 0.7 for a metal's p."}, "notes": ["Our DFT code projects the states on free atoms' orbitals, made orthogonal by Löwdin's method, and our own script averages over energy, so counts and shares are approximate.", "A shell's centre is the mean energy of the middle 80% of its filled states, over all its element's atoms, and its marks are the means around their 10% and 90% points. Its count includes its share of the bonds, so a formally empty shell has one too.", "In our tests against measurement (in arXiv:1505.05245 and arXiv:2007.11150), r²SCAN put the d states of Zn and Cd 1.6 to 3.2 eV too high.", "Energies are from the Fermi level, and states are counted down to −12 eV, or −17 for Zn 3d. A shell may have gaps between its marks, so its centre is a mean and needn't be a level. Weight in a distant band can pull a mark far out, and the centre too.", "Densities of states are of both spins, and are converged to about 5%, except beside narrow peaks and in dips. Those at the Fermi level are averaged over about 0.1 eV, so beside a steep edge they take in its tail.", "The empty d shell of Ca is projected on for the shares, and not for the counts.", "The d shell of Ca is wide enough to take in part of the neighbours' states, so its weight at the Fermi level can be too high."], "caution": "Some of these results are doubtful; see the notes after them.", "structure": {"cell": {"a": 4.293, "c": 14.648}, "sites": [["Ca", "3a", 0, 0, 0], ["Pd", "3a", 0, 0, 0.1982], ["Cu", "3a", 0, 0, 0.8052], ["Zn", "3a", 0, 0, 0.4986]], "relaxed_in": "r²SCAN", "starting_structure": "a calculated one from the Alexandria database"}, "values": {"filled_shells": {"Pd 4d": {"electrons_per_atom": 9.6, "centre_eV": -3.19, "lower_mark_eV": -4.6, "upper_mark_eV": -2.0}, "Cu 3d": {"electrons_per_atom": 9.8, "centre_eV": -3.01, "lower_mark_eV": -3.9, "upper_mark_eV": -2.1}, "Zn 3d": {"electrons_per_atom": 10.0, "centre_eV": -7.38, "lower_mark_eV": -7.6, "upper_mark_eV": -7.0}}, "states_at_the_fermi_level_per_eV_per_atom": 0.39, "mean_states_per_eV_per_atom_in_ranges_from_the_fermi_level": {"−1.5 to 0 eV": 0.35, "−0.3 to 0 eV": 0.39, "0 to 0.3 eV": 0.4, "0 to 1.5 eV": 0.45}, "shares_at_the_fermi_level_percent": {"Ca 3d": 24, "Pd 4d": 10, "Cu 3d": 5, "Zn 3d": 1, "the rest": 61}, "states_at_the_fermi_level_per_eV_per_atom_of_its_element": {"Ca 3d": 0.37, "Pd 4d": 0.16, "Cu 3d": 0.072, "Zn 3d": 0.01}}, "ground_state": {"method": "r²SCAN", "program": "our DFT code", "energy_above_hull_meV_per_atom": 76, "magnetic_order": "none"}, "notes_on_the_results": {"notes": ["Within 1.5 eV of the Fermi level the density of states, per eV and atom and averaged over about 0.1 eV, is highest (0.50) at +1.10 eV. Within 1.5 eV of the Fermi level it is lowest (0.27) at −0.85 eV.", "The rest of the states lies in shells that aren't named, such as most elements' outer s, or in no orbital, as between the atoms. At the Fermi level it is so large that the named shells are a poor description. Most metals' empty p shells aren't projected on, so their neighbours' counts and shares take in part of that weight."]}, "run_times": {"this_property": ["Our DFT code, r²SCAN single point with density of states, 2 runs (4 atoms, 10×10×10 k-mesh, 18×18×18 k-mesh for the density of states): 1.9 to 2.4 min each on 4 vCPUs (Intel Xeon).", "Of these, the runs added for the analysis of the shells (methods run: r²SCAN) used 7.6 vCPU-minutes.", "Of these, the runs added for the analysis of the Fermi level (methods run: r²SCAN) used 9.7 vCPU-minutes.", "A calculation may also rest on runs that weren't added for it."]}}